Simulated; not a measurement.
{"formula": "Rb2ThI4Br2", "space_group": "C2/m", "property": "band gap", "method": {"name": "HSE06, without phonons or spin–orbit coupling, but for the values that name the coupling", "program": "dft", "known_error": "In our tests on 150 semiconductors to which it gave 1 to 4 eV, HSE06 missed the measured gap by 0.3 eV on average, and was up to about 1 eV too narrow in ionic ones."}, "notes": ["The change that spin–orbit coupling makes to the gap is from HSE06 made self-consistent with it.", "In our tests on 16 gaps under 4 eV, HSE06 with the coupling was 0.2 eV narrower than measured on average, and it can be 1 eV narrower in an ionic crystal."], "structure": {"cell": {"a": 13.784, "b": 8.373, "c": 8.479, "beta": 128.48}, "sites": [["Rb", "4i", 0.2487, 0, 0.7714], ["Th", "2a", 0, 0, 0], ["I", "8j", 0.0408, 0.2571, 0.2947], ["Br", "4i", 0.2541, 0, 0.184]], "relaxed_in": "r²SCAN+rVV10", "starting_structure": "a calculated one from the Alexandria database"}, "values": {"band_gap_eV": 3.99, "gap_type": "direct", "valence_top_at": "Γ", "conduction_bottom_at": "Γ", "least_direct_gap_eV": 3.99, "band_gap_with_spin_orbit_eV": 3.86, "least_direct_gap_with_spin_orbit_eV": 3.86}, "ground_state": {"method": "r²SCAN+rVV10", "program": "dft", "energy_above_hull_meV_per_atom": 15, "band_gap_eV": 3.56, "band_gap_with_spin_orbit_eV": 3.43, "magnetic_order": "none"}, "run_times": {"this_property": ["HSE06 single point with band energies, 2 runs (9 atoms): 13 s (2×2×2 k-mesh, bands at 2 k-points) and 18 s (16 k-points, bands at 3 k-points) on 16 vCPUs (Intel Xeon).", "HSE06+SOC single point with band energies (9 atoms, 2×2×2 k-mesh, bands at 2 k-points): 1.9 min on 16 vCPUs (Intel Xeon).", "Together these used 38 vCPU-minutes."]}}